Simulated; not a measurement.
{"formula": "Ba3P2Se8", "space_group": "P2_1/c", "property": "point defect", "of": {"defect": "O on Se's site", "site": ["Se", "4e", 0.1248, 0.5472, 0.1537]}, "method": {"name": "DD-RSH-CAM supercell at one k-point, with the atoms held where r²SCAN+rVV10 left them after a search in PBEsol, and corrected for its size", "program": "VASP 6.6.1, with our DFT code for the band gap and the permittivities, and pydefect 0.10.1 for the correction"}, "notes": ["An electron that might trap itself beside it wasn't sought. Only the nearest neighbours are listed, so longer bonds may be left out.", "The remaining notes are on the crystal's structure and ground state.", "The gap in r²SCAN+rVV10 is typically 20 to 30% too narrow, by our tests."], "caution": "Some of these results are doubtful; see the notes after them.", "values": {"host_band_gap_eV": 2.45, "stable_charges": [0], "transition_levels": []}, "structure": {"cell": {"a": 18.019, "b": 6.888, "c": 12.241, "beta": 89.69}, "sites": [["Ba", "4e", 0.0783, 0.0083, 0.1478], ["Ba", "4e", 0.2545, 0.0682, 0.4719], ["Ba", "4e", 0.4231, 0.516, 0.3271], ["P", "4e", 0.1389, 0.5459, 0.3326], ["P", "4e", 0.3619, 0.0206, 0.1673], ["Se", "4e", 0.0695, 0.716, 0.8975], ["Se", "4e", 0.0908, 0.2309, 0.8927], ["Se", "4e", 0.1248, 0.5472, 0.1537], ["Se", "4e", 0.2486, 0.5856, 0.409], ["Se", "4e", 0.2513, 0.1429, 0.2005], ["Se", "4e", 0.3781, 0.7345, 0.0913], ["Se", "4e", 0.4199, 0.0098, 0.326], ["Se", "4e", 0.421, 0.2345, 0.0646]], "relaxed_in": "r²SCAN+rVV10", "starting_structure": "a calculated one from the Materials Project"}, "ground_state": {"method": "r²SCAN+rVV10", "program": "our DFT code", "energy_above_hull_meV_per_atom": 7, "magnetic_order": "none"}, "notes_on_the_results": {"notes": ["Charges from +2 to −2 were calculated, in a supercell of 104 atoms whose images lie 13.8 Å apart. There, at one mean-value k-point, away from Γ, VASP relaxed 20 defect structures with PBEsol, and then, with r²SCAN+rVV10, the best at each charge that the defect held. A relaxation stops, often at its first step in the second functional, once it is predicted to gain under 4 meV more in the first or 8 meV in the second, and that gain is counted. One that runs out of steps may have up to 50 meV left. The size correction (after Kumagai and Oba) uses a static permittivity of 11.2 to 13.6 by axis. Of three sites it is on the one that is lowest at a charge of 0, by 0.22 and 0.26 eV in PBEsol. Its other charges were started only there, and on another site its levels may differ. Of the eight sites that Se has, only three were calculated.", "VASP then ran DD-RSH-CAM on one of the defect's structures and on the perfect cell, with the atoms held. Those are the states that were stable in r²SCAN or might become so, and the hybrid hasn't tested any other charge. The valence-band top is the perfect cell's highest level, moved by r²SCAN's step from its k-point to the true top, and the gap of 2.5 eV is DD-RSH-CAM's by our DFT code. DD-RSH-CAM's share of exact exchange falls from 100% at short range to 17% at long range, which is the inverse of the crystal's electronic permittivity, and is half way between at 0.4 Å.", "The defect is neutral at every Fermi level, with no level found in the gap. No positive state was found to be stable in the gap. No negative state was found to be stable in the gap.", "Counting from the valence-band top, the study from r²SCAN+rVV10's energies, in HSE06's gap of 2.0 eV, has no level in the gap.", "At a charge of 0, it has 1 P at 1.54 Å, where Se had 1 P at 2.21 Å, and lies 0.8 Å off the site.", "At a charge of 0, DD-RSH-CAM leaves a force of 1.4 eV/Å, net of any in the perfect cell, on an atom, so that state might gain up to some tenths of an eV by relaxing.", "The remaining notes are on the crystal's structure and ground state.", "Learned potentials relaxed some other structures of this formula and put them higher, and DFT didn't calculate them, so one may still be lower."], "on_the_method": {"known_error": "This sort of defect wasn't checked systematically, but donors' levels deeper than 0.1 eV were 0.4 eV from measured ones on average, and anion vacancies' 0.2 eV."}}, "run_times": {"this_property": ["Our DFT code, r²SCAN DFPT permittivity and Born charges with their ground state (52 atoms, 12 k-points, further k-points of its own for the field's response): 3.9 min on 16 vCPUs (AMD EPYC).", "Our DFT code, RPA@r²SCAN dielectric matrix at one q-point with its ground state (52 atoms, 2 k-points, 6,338 empty bands, 100 eV screening cutoff): 69 min on 16 vCPUs (AMD EPYC).", "Our DFT code, DD-RSH-CAM single point (52 atoms, 4 k-points): 8.9 min on 32 vCPUs (AMD EPYC).", "Our DFT code, r²SCAN single point, 2 runs (52 atoms): 12 s (8 k-points) and 31 s (30 k-points) on 16 vCPUs (AMD EPYC).", "Our DFT code, r²SCAN single point with band energies, 3 runs (52 atoms): from 19 s (8 k-points, bands at 5 k-points) to 51 s (8 k-points, bands at 32 k-points) on 16 vCPUs (AMD EPYC), summing to 1.7 min.", "Our DFT code, HSE06 single point (52 atoms, 4 k-points): 7.3 min on 32 vCPUs (AMD EPYC).", "Our DFT code, r²SCAN DFPT Γ-point phonons, permittivity and Born charges with their ground state (52 atoms, 12 k-points, further k-points of its own for the field's response): 15 min on 16 vCPUs (AMD EPYC).", "pydefect, finite-size charge corrections, 16 runs: 2 to 4 s each on 4 vCPUs, summing to 41 s.", "Its runs, timed or not, include those on the perfect crystal, and the semilocal search for the defect's structures."]}}